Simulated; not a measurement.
{"material": "amorphous Sn₃₇In₃₁Si₂₃Hf₉ oxide", "nominal_atomic_percent": {"Hf": 3.16, "In": 10.9, "O": 64.85, "Si": 8.08, "Sn": 13.01}, "how_its_cells_were_made": "The learned potential PET-MAD-S 1.6 cooled 6 melts of about 100 atoms (starting temperature 3300 to 4100 K) at 74 to 91 K/ps, with its pressure corrected to DFT's, to 45% of their starting temperature, and then to 300 K in a few ps. VASP, in r²SCAN+rVV10 without spin, then relaxed each glass's atoms and volume at 0 K. Springs kept the hot anions from pairing. So fast a quench leaves more disorder than a real glass has, and the composition may really crystallise or unmix.", "cell": "Number 2 of 6. One cell's values scatter about the glass's.", "atoms_in_the_cell": {"Hf": 3, "In": 12, "O": 66, "Si": 8, "Sn": 13}, "structure": {"method": "A learned potential's quench, last relaxed in r²SCAN+rVV10 by our DFT code.", "cubic_cell_side_angstrom": 10.867, "positions_angstrom": {"Hf": [[8.66, 9.76, 4.05], [7.96, 6.75, 9.39], [2.91, 9.34, 3.65]], "In": [[9.25, 10.14, 8.95], [5.04, 5.61, 8.08], [10.49, 3.83, 2.99], [5.31, 6.17, 4.43], [0.12, 4.93, 7.67], [1.04, 9.85, 0.83], [7.76, 4.61, 5.8], [2.21, 1.87, 1.34], [10.42, 6.92, 5.0], [1.09, 1.45, 9.01], [7.65, 2.19, 3.7], [9.43, 2.01, 0.49]], "O": [[5.53, 4.4, 6.22], [2.71, 2.29, 10.15], [5.94, 6.59, 9.82], [3.91, 6.19, 1.01], [1.6, 0.29, 7.47], [5.58, 1.86, 4.59], [1.01, 4.65, 4.23], [4.25, 10.55, 9.07], [9.97, 1.0, 8.1], [0.82, 2.07, 3.01], [6.21, 4.21, 0.98], [0.58, 3.1, 6.39], [0.9, 6.18, 9.4], [10.69, 3.7, 0.87], [7.17, 6.65, 5.26], [9.56, 5.57, 6.26], [7.06, 4.94, 8.35], [2.71, 8.21, 8.12], [8.01, 2.62, 9.77], [2.95, 2.93, 5.08], [4.19, 2.27, 2.25], [9.28, 5.04, 9.18], [8.55, 0.01, 0.03], [8.67, 3.23, 7.27], [9.37, 5.68, 3.15], [6.41, 6.67, 2.39], [8.16, 0.61, 5.4], [7.74, 9.36, 2.35], [6.72, 9.24, 5.44], [0.42, 1.03, 0.27], [8.61, 6.17, 0.63], [7.4, 8.44, 10.8], [4.55, 0.24, 6.33], [1.25, 10.47, 2.96], [5.65, 0.47, 0.11], [2.47, 4.0, 1.21], [7.25, 10.63, 8.35], [0.86, 6.12, 1.45], [9.02, 8.51, 5.77], [0.59, 7.35, 6.85], [5.23, 2.96, 9.67], [9.88, 8.84, 0.84], [4.1, 7.73, 3.51], [6.88, 4.32, 3.86], [0.65, 3.52, 9.11], [10.83, 0.43, 5.13], [9.54, 8.06, 8.92], [6.24, 1.93, 7.35], [3.4, 2.56, 7.75], [8.56, 3.14, 2.04], [7.23, 7.66, 7.69], [3.47, 4.77, 9.26], [2.76, 9.16, 5.65], [2.08, 5.13, 6.53], [9.56, 0.41, 2.93], [9.25, 3.01, 4.71], [0.61, 9.74, 9.64], [4.51, 8.94, 0.42], [1.64, 7.2, 4.33], [4.46, 6.81, 6.39], [2.09, 8.41, 1.93], [6.57, 0.91, 2.56], [10.01, 8.3, 3.44], [2.95, 0.01, 0.61], [4.16, 10.78, 3.34], [3.82, 5.07, 3.42]], "Si": [[0.2, 0.67, 3.55], [3.7, 3.16, 9.21], [4.33, 10.42, 10.71], [5.09, 1.2, 3.12], [8.3, 9.46, 0.84], [8.24, 3.87, 8.7], [7.52, 7.96, 6.16], [1.72, 3.88, 5.47]], "Sn": [[7.62, 5.04, 2.09], [10.0, 7.07, 1.8], [2.53, 7.17, 6.22], [3.2, 10.12, 7.42], [1.18, 4.69, 10.68], [4.58, 2.6, 6.18], [9.87, 1.81, 6.26], [5.56, 7.38, 0.72], [6.52, 0.12, 6.48], [4.41, 4.25, 1.66], [2.59, 6.55, 2.57], [6.34, 1.36, 9.36], [0.74, 8.02, 8.72]]}}, "density": {"method": "The volume that VASP's r²SCAN+rVV10 gave after the learned potential's quench.", "known_error": "It was 4% from the measured density (root mean square) in 45 oxide glasses and dense films.", "g_per_cm3": 6.13}, "thermal_conductivity": {"method": "Calculated by the harmonic theory of Allen and Feldman, in r²SCAN+rVV10 without spin, by our plane-wave PAW DFT code. That relaxed the cell's atoms again at its volume, to 0.003 eV/Å, and found its force constants by perturbation theory, at 500 eV and Γ. They were interpolated to 4×4×4 wavevectors, with the long-ranged forces of the Born charges. A mode's diffusivity sums its couplings to the others by the heat flux, and we gave that sum's delta function a Gaussian's standard deviation of 1.1 meV, which is four spacings of the lower half of the modes. The modes have Bose–Einstein statistics, and the structure is frozen at every temperature. Anharmonicity, the long free paths of sound waves, any electrons' heat and a film's interfaces are left out.", "known_error": "It usually reads low, and it failed its check on films. For about 55 bulk oxide glasses at room temperature, it gave a median 0.8 of the measured value, and 0.65 to 1.1 for eight in ten. About a quarter of those were measured as diffusivities, which we multiplied by our own heat capacities. For 19 oxide and nitride films the median was 0.8 too, but that range was 0.5 to 1.6, and it predicted the changes between one laboratory's films no better than assuming none. In–Zn and In–Ga–Zn oxides read 0.45 to 0.75, and no oxide of Hf or Zr could be checked. Other temperatures are nearly unchecked, and the cold values can be much lower still, as Si₃N₄'s was at 100 K.", "at_300_k_w_per_m_k": 0.703, "along_x_y_and_z_at_300_k_w_per_m_k": [0.685, 0.752, 0.671], "by_temperature_w_per_m_k": {"100 K": 0.406, "150 K": 0.527, "200 K": 0.607, "250 K": 0.663, "300 K": 0.703, "400 K": 0.752, "500 K": 0.779, "600 K": 0.796}}, "dielectric_response": {"method": "Perturbation theory in r²SCAN+rVV10 by our DFT code, on a shifted 2×2×2 mesh, with the ions' part from the harmonic modes at Γ. One soft mode can dominate that part in a cell.", "known_error": "These weren't themselves checked against measurements. In 356 oxide cells both constants were a median 2% above those of a method in VASP, whose static constant erred by about 25% against measured oxides. That one was 1.6 to 1.8 times too high for five of nine films with much La or Zr, and only 0.4 to 0.6 of the four highest measured constants, those of Nb₂O₅, SrTa₂O₆, LaLuO₃ and a bismuth borate.", "electronic_dielectric_constant": 3.87, "static_dielectric_constant": 14.3, "mean_born_charges_e": {"Hf": 4.82, "In": 3.39, "O": -2.02, "Si": 3.31, "Sn": 3.98}}, "run_times": ["r²SCAN+rVV10 relaxation, perturbation theory with a field and Allen–Feldman sums in our DFT code (102 atoms): 636 s on 16 vCPUs (AMD EPYC)."]}